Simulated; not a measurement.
{"formula": "SiC", "space_group": "P3m1", "property": "a calculation that gave no result", "of": {"calculation": "a switching path"}, "method": {"name": "a switching path, for the crystal as relaxed in r²SCAN", "program": "The DFT code for the ground state"}, "notes": ["The remaining notes are on the crystal's structure and ground state.", "The gap in r²SCAN is typically 20 to 30% too narrow, by our tests."], "structure": {"cell": {"a": 3.079, "c": 90.638}, "sites": [["Si", "1a", 0, 0, 0], ["Si", "1a", 0, 0, 0.0556], ["Si", "1a", 0, 0, 0.1112], ["Si", "1a", 0, 0, 0.2222], ["Si", "1a", 0, 0, 0.2778], ["Si", "1a", 0, 0, 0.3889], ["Si", "1a", 0, 0, 0.4445], ["Si", "1a", 0, 0, 0.5556], ["Si", "1a", 0, 0, 0.6667], ["Si", "1a", 0, 0, 0.7223], ["Si", "1a", 0, 0, 0.8333], ["Si", "1a", 0, 0, 0.8889], ["Si", "1b", "1/3", "2/3", 0.0278], ["Si", "1b", "1/3", "2/3", 0.1389], ["Si", "1b", "1/3", "2/3", 0.1945], ["Si", "1b", "1/3", "2/3", 0.3056], ["Si", "1b", "1/3", "2/3", 0.3612], ["Si", "1b", "1/3", "2/3", 0.4722], ["Si", "1b", "1/3", "2/3", 0.5278], ["Si", "1b", "1/3", "2/3", 0.6111], ["Si", "1b", "1/3", "2/3", 0.6945], ["Si", "1b", "1/3", "2/3", 0.7778], ["Si", "1b", "1/3", "2/3", 0.8611], ["Si", "1b", "1/3", "2/3", 0.9445], ["Si", "1c", "2/3", "1/3", 0.0834], ["Si", "1c", "2/3", "1/3", 0.1667], ["Si", "1c", "2/3", "1/3", 0.25], ["Si", "1c", "2/3", "1/3", 0.3334], ["Si", "1c", "2/3", "1/3", 0.4167], ["Si", "1c", "2/3", "1/3", 0.5], ["Si", "1c", "2/3", "1/3", 0.5833], ["Si", "1c", "2/3", "1/3", 0.6389], ["Si", "1c", "2/3", "1/3", 0.75], ["Si", "1c", "2/3", "1/3", 0.8056], ["Si", "1c", "2/3", "1/3", 0.9167], ["Si", "1c", "2/3", "1/3", 0.9723], ["C", "1a", 0, 0, 0.0208], ["C", "1a", 0, 0, 0.0764], ["C", "1a", 0, 0, 0.132], ["C", "1a", 0, 0, 0.2431], ["C", "1a", 0, 0, 0.2987], ["C", "1a", 0, 0, 0.4097], ["C", "1a", 0, 0, 0.4653], ["C", "1a", 0, 0, 0.5764], ["C", "1a", 0, 0, 0.6875], ["C", "1a", 0, 0, 0.7431], ["C", "1a", 0, 0, 0.8542], ["C", "1a", 0, 0, 0.9098], ["C", "1b", "1/3", "2/3", 0.0487], ["C", "1b", "1/3", "2/3", 0.1597], ["C", "1b", "1/3", "2/3", 0.2153], ["C", "1b", "1/3", "2/3", 0.3264], ["C", "1b", "1/3", "2/3", 0.382], ["C", "1b", "1/3", "2/3", 0.4931], ["C", "1b", "1/3", "2/3", 0.5487], ["C", "1b", "1/3", "2/3", 0.632], ["C", "1b", "1/3", "2/3", 0.7154], ["C", "1b", "1/3", "2/3", 0.7987], ["C", "1b", "1/3", "2/3", 0.882], ["C", "1b", "1/3", "2/3", 0.9654], ["C", "1c", "2/3", "1/3", 0.1043], ["C", "1c", "2/3", "1/3", 0.1876], ["C", "1c", "2/3", "1/3", 0.2709], ["C", "1c", "2/3", "1/3", 0.3543], ["C", "1c", "2/3", "1/3", 0.4376], ["C", "1c", "2/3", "1/3", 0.5209], ["C", "1c", "2/3", "1/3", 0.6042], ["C", "1c", "2/3", "1/3", 0.6598], ["C", "1c", "2/3", "1/3", 0.7708], ["C", "1c", "2/3", "1/3", 0.8264], ["C", "1c", "2/3", "1/3", 0.9375], ["C", "1c", "2/3", "1/3", 0.9931]], "relaxed_in": "r²SCAN", "starting_structure": "a measured one from the Crystallography Open Database"}, "ground_state": {"method": "r²SCAN", "program": "dft", "energy_above_hull_meV_per_atom": 0, "magnetic_order": "none"}, "notes_on_the_results": {"notes": ["The polarisation would be the change from a reference, a non-polar structure halfway to the reversed crystal, and each near one that DFT was given couldn't be relaxed, or changed too far as it relaxed. The search went on to far references, which take a large shear, or a shift of over 1.2 Å for some atom or 0.56 Å as a root mean square, but any that DFT was given couldn't be relaxed, or changed too far as it relaxed. Of six far references that were found, DFT was given only the two that a learned potential, PET-OMat, chose after relaxing each itself. No value here is the potential's."]}, "run_times": {"this_calculation": ["r²SCAN relaxation, 11 runs (72 atoms): from 36 s (64 k-points, 2 steps) to 4.2 min (64 k-points, 22 steps) on 16 vCPUs, summing to 21 min.", "r²SCAN single point (72 atoms, 256 k-points): 2.3 min on 16 vCPUs (AMD EPYC).", "The learned potential PET-OMat, screening of polarisation-switching paths (72 atoms, 6 paths): 2.3 min on 4 vCPUs (Intel Xeon).", "Together these used 6.5 vCPU-hours."]}}